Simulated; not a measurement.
{"formula": "WN", "space_group": "P-6m2", "property": "dilute substitutional solute", "of": {"solute": "S"}, "method": {"name": "r²SCAN supercell, relaxed in a fixed cell and corrected for its strain", "program": "dft", "known_error": "In pure non-magnetic metals, plain r²SCAN missed 22 measured heats of solution by 0.13 eV on average and up to 0.5, 32 changes of volume by 0.6 Å³ and up to 3.8, with transition metals' the worst, and 18 bindings with a vacancy by 0.07 eV and up to 0.2, and all three heats at saturation were 0.3 to 0.7 eV too high; no compound was checked."}, "notes": ["One atom of S took the place of one of N or W in a supercell of 64 atoms that repeats every 9.5 Å, and the atoms were relaxed in the fixed cell. Each of two unlike sites was calculated.", "No site between the atoms was calculated. Each relaxation kept its starting symmetry, so a lower form with less would have been missed. Zero-point motion and the entropy of vibrations are left out.", "The values leave out spin–orbit coupling.", "The remaining notes are on the crystal's structure and ground state.", "A real form can lie above another if it is made at high pressure or temperature. DFT can also misrank two forms, as r²SCAN puts rutile above anatase, and hcp Co above bcc."], "caution": "Some of these results are doubtful; see the notes after them.", "structure": {"cell": {"a": 2.852, "c": 2.891}, "sites": [["W", "1a", 0, 0, 0], ["N", "1d", "1/3", "2/3", 0.5]], "relaxed_in": "r²SCAN", "starting_structure": "a calculated one from the Materials Project"}, "values": {"replaces": "N", "heat_of_solution_from_its_element_eV": 0.99, "chemical_potential_of_the_replaced_atom_for_that_heat_from_its_element_eV": -0.94, "heat_of_solution_at_saturation_eV": 2.35, "change_of_volume_Å3_per_solute_atom": 9.2}, "ground_state": {"method": "r²SCAN", "program": "dft", "energy_above_hull_meV_per_atom": 326, "magnetic_order": "none"}, "notes_on_the_results": {"notes": ["Its heat of solution on N is 0.99 eV, counted from orthorhombic S₈ (space group Fddd). By these energies the host can't form from its gas at 1000 K and 1 bar, so that is in the growth that needs the least of it, with a chemical potential, counted from the element at 0 K, of −0.94 eV for N, in equilibrium with elemental W. It would be 1.60 eV on W. At saturation the heat on N is 2.35 eV, with chemical potentials, counted from the elements at 0 K, of −1.36 eV for S and −0.94 eV for N, in equilibrium with elemental W and solid WS₂ from the Materials Project. The higher that is, the less dissolves. The host lies 313 meV per atom above its competing phases, which set the chemical potentials. Its own atoms' are on average that much higher, and one element's may be several times that, which would shift the heats.", "Relaxing moves the nearest atoms: 6 W by 0.15 Å outwards on average. By the cell's stress and the host's bulk modulus, each atom of S would swell the crystal by 9.2 Å³, or 91% of a mean atom's volume. For the fixed cell's strain, 0.11 eV has been taken off its energy there. For so large a misfit, larger cells changed the heats by up to 0.2 eV in our tests. No moment was put on the solute.", "The remaining notes are on the crystal's structure and ground state.", "The crystal lies 326 meV per atom above another structure of this formula, one from OQMD in space group Pm-3m."]}, "run_times": {"this_property": ["Choice of a supercell: 3 s on 16 vCPUs (AMD EPYC).", "r²SCAN single point, 3 runs (2 atoms, 6,912 k-points): 20 to 26 s each on 4 vCPUs (AMD EPYC), summing to 67 s.", "r²SCAN single point, 4 runs (64 atoms): from 45 s (3×3×3 k-mesh, spin-polarised) to 1.8 min (6×6×6 k-mesh) on 16 vCPUs (AMD EPYC), summing to 5.0 min.", "r²SCAN relaxation in a fixed cell, 4 runs (64 atoms, 3×3×3 k-mesh): from 41 s (6 steps) to 87 s (14 steps) on 16 vCPUs (AMD EPYC), summing to 3.7 min.", "Together these used 2.4 vCPU-hours.", "Its runs, timed or not, include those on the perfect crystal, but not any shared ones behind its elements' energies and its competing phases."]}}